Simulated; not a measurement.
{"formula": "TiSi2O6", "space_group": "Pbca", "property": "spin–orbit splittings at the band edges", "method": {"name": "r²SCAN with spin–orbit coupling", "program": "dft", "known_error": "In our tests on 11 semiconductors with no atom heavier than tellurium, r²SCAN's split-off energies were typically 5% under the measured ones (in Carrier and Wei, arXiv:cond-mat/0403409), while its gaps are usually too narrow, and its spin splittings have had only one test against measurement (Sakano et al., arXiv:1205.3005)."}, "notes": ["The bands, and so the gap, were made self-consistent with spin–orbit coupling, with no atom moved.", "The crystal has an inversion, which with time reversal keeps every level twofold, so no band's spins are split.", "The remaining notes are on the crystal's structure and ground state.", "In a wide-gap oxide of Ti, V, Nb, Ta, Mo or W, the gap in r²SCAN is typically 0 to 15% below the measured edge of absorption, by our tests."], "caution": "The crystal's structure or ground state is in some doubt; see the notes after the results.", "values": {"r²SCAN_gap_without_the_coupling_eV": 4.66, "r²SCAN_gap_with_the_coupling_eV": 4.65, "valence_top_at": "Γ", "conduction_bottom_at": "Γ", "valence_spin_splitting_meV": 0, "valence_spin_splitting_coefficient_α_eV_Å": 0, "conduction_spin_splitting_meV": 0, "conduction_spin_splitting_coefficient_α_eV_Å": 0}, "structure": {"cell": {"a": 4.831, "b": 18.908, "c": 11.119}, "sites": [["Ti", "8c", 0.0188, 0.1257, 0.0108], ["Si", "8c", 0.1526, 0.7401, 0.8309], ["Si", "8c", 0.2815, 0.5074, 0.6705], ["O", "8c", 0.1071, 0.5124, 0.7954], ["O", "8c", 0.1912, 0.6839, 0.3964], ["O", "8c", 0.2023, 0.5724, 0.5829], ["O", "8c", 0.1707, 0.2331, 0.7071], ["O", "8c", 0.2442, 0.6779, 0.9221], ["O", "8c", 0.2181, 0.0672, 0.1051]], "relaxed_in": "r²SCAN", "starting_structure": "a calculated one from the Materials Project"}, "ground_state": {"method": "r²SCAN", "program": "dft", "energy_above_hull_meV_per_atom": 57, "magnetic_order": "none"}, "notes_on_the_results": {"notes": ["Without the coupling, neither edge is a threefold level that lies clear of the other bands, so no split-off energy is given.", "The remaining notes are on the crystal's structure and ground state.", "The crystal's relaxation moved far from the starting structure.", "Another structure of this formula, one from the Materials Project in space group C2/c, lies 33 meV per atom below the crystal."]}, "run_times": {"this_property": ["r²SCAN+SOC single point with band energies (72 atoms, 12 k-points, with a search for the band edges over many further k-points): 60 s on 16 vCPUs (AMD EPYC)."]}}